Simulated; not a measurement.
{"material": "AlN with La on 8.33% of the cation sites, with the dopants in quasi-random arrangement 4, stress-free", "series": ["AlN with 4 La on cation sites, in a cell of 48 formula units, stress-free: the dopants' arrangement changes", "AlN with 4 X on cation sites, in a cell of 48 formula units, with the dopants in quasi-random arrangement 4, stress-free: the element X changes", "AlN with n La on cation sites, in a cell of 48 formula units, with the dopants in quasi-random arrangement 4, stress-free: the number n changes"], "method": "Plane-wave PAW DFT in our DFT code, with static nuclei, in a neutral periodic cell of 48 formula units, Al44La4N48. Structures were searched with the learned potential PET-MAD, which also proposed the steps, and relaxed on r²SCAN+rVV10's forces at the k-point (¼, ¼, ¼). Values in r²SCAN, PBEsol and LDA are each relaxed again in that functional, on its own lattice, and HSE06's are single points on the r²SCAN+rVV10 structures. Energies, gaps and charges are taken on four k-points that include Γ, after a search for lower electronic states, which also tries spin in the main method, and in the others if the gap is narrow. A gap is between the last filled and the first empty level there, a defect's included. The smooth cutoff is centred at 570 eV, or 510 eV in HSE06. The cell's size and c/a are free, and it keeps its hexagonal shape. The cations are in one fixed quasi-random arrangement. Coordinations are Hoppe's effective ones, with their weighted bond lengths. The dopants' and vacancies' sites aren't searched again in the reversed state, so it can differ in energy. Uniform reversal is a climbing elastic band on which the columns of atoms along c are held in step. The atoms are otherwise free. A barrier is its top over the starting state. That top wasn't tested for a second unstable direction, so a lower way may lie beside it. The polarisation is half the charge that a reversal moves along c, by Berry phases. Those phases, and the images' and the reversed state's energies, are at (¼, ¼, ¼). The steepest slope is the field along c at which the band's own path would run downhill throughout. Nothing is relaxed in a field, so it only estimates the intrinsic coercive field. Real films switch by nuclei and moving walls, at lower fields. The free path holds no atoms, and its barrier depends on the cell's size. It was searched with PET-MAD, on which its way between the saddles rests. The other methods have only the saddle that is highest in the main one.", "known_errors": ["The checks against measurements give mean differences, for r²SCAN+rVV10 unless another method is named. Our marks were set beforehand. A value's is in brackets, and changes between compositions or stresses have to be within 50% of their size, with 80% going the right way.", "The polarisation, against the remanent one of AlScN, AlBN, AlYN, AlGdN, GaScN and ZnMgO films: 7% off on 15 values (mark 10%); the changes are 37% off; 6 of 6 go the right way. This met our marks.", "The steepest slope of a uniform reversal's energy against its polarisation, in stress-free cells, against alloy films' coercive fields: 4.0 times as large on 9 values (mark 50%). This missed our marks. In clamped AlScN it's 6 times. Films switch by nuclei and moving walls.", "That slope's relative changes, against those of coercive fields: the changes are 39% off; 12 of 14 go the right way. This met our marks.", "Barriers have no measured values. Other dopants weren't checked, nor the effects of vacancies.", "VASP's r²SCAN+rVV10 differs by 1% on 6 barriers (of 228 meV per formula unit on average).", "In undoped crystals, on 24 barriers (of 409 meV per formula unit on average), the differences from the RPA are 3% for r²SCAN+rVV10, 4% for r²SCAN, 8% for PBEsol, 4% for LDA and 2% for HSE06.", "The free path is searched twice, the second time harder, and the lower sound one is kept. ", "Our DFT code warns that the Berry phases' mesh is coarse, but 2×2×4 k-points changed 7 polarisations by 0.2% at most.", "Another quasi-random arrangement of the dopants changed 12 uniform barriers by 4% on average, and 19 meV per formula unit at most."], "starting_state": {"r²SCAN+rVV10": {"a_A": 3.177, "c_A": 5.082, "c_over_a": 1.599, "mean_u": 0.3822, "least_and_most_buckling_of_a_column_A": [0.38, 0.7], "volume_per_cation_site_A3": 22.21, "by_element": {"Al": {"coordination": 4.0, "bond_A": 1.905, "bader_charge_e": 2.49}, "La": {"coordination": 4.1, "bond_A": 2.298, "bader_charge_e": 1.79}, "N": {"coordination": 3.7, "bond_A": 1.909, "bader_charge_e": -2.43}}}, "gap_eV": {"r²SCAN+rVV10": 3.36, "HSE06": 4.2}}, "uniform_reversal": {"by the layered hexagonal structure": {"motion": "Each buckled layer flattens, and buckles the other way.", "barrier_meV_per_formula_unit": {"r²SCAN+rVV10": 282.1, "r²SCAN": 290.1, "PBEsol": 234.0, "LDA": 236.4, "HSE06": 275.9}, "polarisation_uC_per_cm2": {"r²SCAN+rVV10": 127.7, "r²SCAN": 127.4, "PBEsol": 126.5, "LDA": 128.5}, "steepest_slope_as_a_field_there_and_back_MV_per_cm": {"r²SCAN+rVV10": [32.8, 33.6], "r²SCAN": [33.4, 34.2], "PBEsol": [28.2, 29.1], "LDA": [28.8, 29.9]}, "reversed_state's_energy_meV_per_formula_unit": {"r²SCAN+rVV10": -5.2, "r²SCAN": -5.0, "PBEsol": -5.0, "LDA": -5.4}, "r²SCAN+rVV10": {"anions'_mean_travel_against_the_cations_A": 1.196, "effective_charge_of_an_anion_over_that_travel_e": -2.96, "images": {"charge_switched_uC_per_cm2": [0.0, 7.4, 18.3, 33.4, 55.8, 87.0, 127.3, 168.7, 200.2, 222.5, 237.5, 248.2, 255.3], "energy_meV_per_formula_unit": [0.0, 17.6, 65.2, 131.2, 205.3, 262.9, 282.1, 262.3, 203.2, 127.6, 60.4, 12.3, -5.2], "largest_force_left_eV_per_A": 0.07}}, "top": {"r²SCAN+rVV10": {"a_A": 3.369, "c_A": 4.323, "c_over_a": 1.283, "mean_u": 0.4995, "least_and_most_buckling_of_a_column_A": [-0.01, 0.01], "volume_per_cation_site_A3": 21.24, "by_element": {"Al": {"coordination": 4.3, "bond_A": 1.951, "bader_charge_e": 2.51}, "La": {"coordination": 4.9, "bond_A": 2.309, "bader_charge_e": 1.76}, "N": {"coordination": 4.1, "bond_A": 1.955, "bader_charge_e": -2.45}}}, "gap_eV": {"r²SCAN+rVV10": 2.84, "HSE06": 3.6}}}}, "lowest_free_path_found": {"search": "PET-MAD relaxed 10 paths, towards 1 reversed state. The one that was kept, by its r²SCAN+rVV10 top, began as the route by the layered hexagonal structure, taken by single columns. It has 22 high summits in PET-MAD, of which r²SCAN+rVV10 refined 1.", "barrier_meV_per_formula_unit": {"r²SCAN+rVV10": 56.4, "r²SCAN": 53.6, "PBEsol": 55.3, "LDA": 57.3, "HSE06": 53.5}, "r²SCAN+rVV10": {"barrier_eV_per_cell": 2.71, "barrier_over_the_lowest_uniform_one": 0.2, "columns_at_the_top": {"under a fifth of the way": 4, "on their way": 2, "over four fifths of the way": 18}}, "top": {"r²SCAN+rVV10": {"a_A": 3.186, "c_A": 5.123, "c_over_a": 1.608, "mean_u": 0.5695, "least_and_most_buckling_of_a_column_A": [-0.71, 0.69], "volume_per_cation_site_A3": 22.52, "by_element": {"Al": {"coordination": 3.9, "bond_A": 1.899, "bader_charge_e": 2.49}, "La": {"coordination": 4.2, "bond_A": 2.333, "bader_charge_e": 1.82}, "N": {"coordination": 3.7, "bond_A": 1.903, "bader_charge_e": -2.44}}}, "gap_eV": {"r²SCAN+rVV10": 3.1, "HSE06": 3.93}}}, "changes": {"from": "AlN with La on 8.33% of the cation sites, stress-free", "the barrier to uniform reversal by the layered hexagonal structure, in meV per formula unit": {"r²SCAN+rVV10": 7.5, "r²SCAN": 7.5, "PBEsol": 6.4, "LDA": 6.4, "HSE06": 7.2, "methods_agree_on_the_sign": "yes"}, "the barrier on the lowest free path found, in meV per formula unit": {"r²SCAN+rVV10": 0.5, "r²SCAN": 2.5, "PBEsol": -2.8, "LDA": -3.5, "HSE06": 1.3, "methods_agree_on_the_sign": "no"}, "the polarisation that reverses by the layered hexagonal structure, in μC/cm²": {"r²SCAN+rVV10": 0.4, "r²SCAN": 0.4, "PBEsol": 0.4, "LDA": 0.3, "methods_agree_on_the_sign": "too close to tell"}}, "r²SCAN+rVV10_structure_at_the_top_by_the_layered_hexagonal_structure": {"cell_A": [[10.106, 0.0, 0.0], [0.0, 11.67, 0.0], [0.0, 0.0, 8.646]], "fractional_positions": {"Al": "0.0015 0.0010 0.9682; 0.1493 0.2411 0.9700; 0.9967 0.1637 0.2231; 0.1560 0.4106 0.2370; 0.0027 0.9979 0.4716; 0.1577 0.2458 0.4719; 0.9970 0.1641 0.7171; 0.1563 0.4101 0.7060; 0.9958 0.4984 0.9703; 0.1632 0.7555 0.9705; 0.0027 0.6655 0.2217; 0.1593 0.9166 0.2228; 0.0001 0.5026 0.4715; 0.1617 0.7520 0.4723; 0.0026 0.6647 0.7199; 0.1587 0.9145 0.7195; 0.3162 0.9974 0.9565; 0.3181 0.1659 0.2388; 0.5068 0.4241 0.2424; 0.3183 0.9956 0.4859; 0.5020 0.2554 0.4717; 0.3222 0.1658 0.7043; 0.5057 0.4232 0.7008; 0.5033 0.7466 0.9558; 0.3293 0.6663 0.2387; 0.3271 0.4983 0.4724; 0.4972 0.7385 0.4865; 0.3273 0.6700 0.7064; 0.4891 0.9118 0.7268; 0.6885 0.0051 0.9614; 0.8451 0.2578 0.9661; 0.6855 0.1779 0.2192; 0.8381 0.4210 0.2239; 0.8415 0.2606 0.4731; 0.6790 0.1758 0.7181; 0.8370 0.4212 0.7172; 0.6800 0.5080 0.9694; 0.8396 0.7456 0.9693; 0.6716 0.6623 0.2229; 0.8489 0.9131 0.2066; 0.6752 0.5041 0.4721; 0.8414 0.7443 0.4709; 0.6733 0.6658 0.7191; 0.8436 0.9098 0.7309", "La": "0.4933 0.2461 0.9716; 0.3218 0.5038 0.9720; 0.5007 0.9159 0.2195; 0.6684 0.9975 0.4689", "N": "0.0028 0.0001 0.2181; 0.1585 0.2489 0.2336; 0.9933 0.1617 0.4694; 0.1579 0.4122 0.4730; 0.9993 0.0011 0.7213; 0.1591 0.2468 0.7080; 0.9934 0.1615 0.9705; 0.1335 0.3959 0.9694; 0.0010 0.5024 0.2233; 0.1658 0.7519 0.2273; 0.0026 0.6636 0.4688; 0.1602 0.9150 0.4755; 0.0008 0.5026 0.7182; 0.1625 0.7504 0.7149; 0.0061 0.6632 0.9724; 0.1577 0.9141 0.9661; 0.3068 0.0085 0.2235; 0.4992 0.2492 0.2471; 0.3276 0.1627 0.4740; 0.5045 0.4254 0.4700; 0.3218 0.0009 0.7213; 0.4964 0.2525 0.6959; 0.2970 0.1533 0.9687; 0.5262 0.4351 0.9722; 0.3255 0.4963 0.2480; 0.5012 0.7205 0.2227; 0.3271 0.6663 0.4756; 0.4658 0.8978 0.4985; 0.3281 0.4976 0.6966; 0.5021 0.7393 0.7210; 0.3305 0.6969 0.9692; 0.4977 0.9187 0.9454; 0.7055 0.0175 0.1918; 0.8435 0.2600 0.2204; 0.6760 0.1933 0.4751; 0.8393 0.4225 0.4721; 0.6767 0.0007 0.7381; 0.8431 0.2582 0.7181; 0.6967 0.1662 0.9590; 0.8346 0.4219 0.9685; 0.6755 0.5007 0.2301; 0.8359 0.7476 0.2166; 0.6719 0.6705 0.4743; 0.8599 0.9005 0.4703; 0.6725 0.5022 0.7115; 0.8390 0.7456 0.7232; 0.6733 0.6699 0.9672; 0.8454 0.9083 0.9650"}}, "run_times": ["one route's r²SCAN+rVV10 relaxations and elastic bands in our DFT code, with starts and steps from PET-MAD (96 atoms): 780 s on 8 vCPUs (Intel Xeon).", "a search for paths with PET-MAD, and its r²SCAN+rVV10 saddles in our DFT code, 2 runs (96 atoms): 3,868 to 3,929 s each on 16 vCPUs (AMD EPYC, Intel Xeon).", "r²SCAN+rVV10 single points in our DFT code, with a search for lower electronic states and Bader charges (96 atoms): 1,664 s on 8 vCPUs (Intel Xeon).", "the phases, bands and saddle relaxed again in r²SCAN, in our DFT code, with steps from PET-MAD (96 atoms): 533 s on 8 vCPUs (Intel Xeon).", "r²SCAN single points in our DFT code, with a search for lower electronic states (96 atoms): 112 s on 8 vCPUs (Intel Xeon).", "the phases, bands and saddle relaxed again in PBEsol, in our DFT code, with steps from PET-MAD (96 atoms): 479 s on 8 vCPUs (Intel Xeon).", "PBEsol single points in our DFT code, with a search for lower electronic states (96 atoms): 93 s on 8 vCPUs (Intel Xeon).", "the phases, bands and saddle relaxed again in LDA, in our DFT code, with steps from PET-MAD (96 atoms): 1,243 s on 8 vCPUs (Intel Xeon).", "LDA single points in our DFT code, with a search for lower electronic states (96 atoms): 62 s on 8 vCPUs (AMD EPYC).", "HSE06 single points in our DFT code, with a search for lower electronic states (96 atoms): 631 s on 16 vCPUs (AMD EPYC).", "r²SCAN+rVV10 single points in our DFT code, with a search for lower electronic states and Berry phases (96 atoms): 233 s on 8 vCPUs (Intel Xeon).", "r²SCAN single points in our DFT code, with a search for lower electronic states and Berry phases (96 atoms): 167 s on 8 vCPUs (Intel Xeon).", "PBEsol single points in our DFT code, with a search for lower electronic states and Berry phases (96 atoms): 144 s on 8 vCPUs (Intel Xeon).", "LDA single points in our DFT code, with a search for lower electronic states and Berry phases (96 atoms): 164 s on 8 vCPUs (Intel Xeon)."]}